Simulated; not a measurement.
{"formula": "Cs3CoI5", "space_group": "Pnma", "property": "a calculation that gave no result", "of": {"calculation": "magnetocrystalline anisotropy", "settings": {"functional": "r2SCAN", "self-consistent": false}}, "method": {"name": "magnetocrystalline anisotropy, for the crystal as relaxed in r²SCAN+U+rVV10 (U = 2.3 eV on Co)", "program": "dft"}, "notes": ["The remaining notes are on the crystal's structure and ground state.", "In our tests on five chlorides and bromides, the gap in r²SCAN with a U was up to 1.5 eV too narrow.", "With spin–orbit coupling a gap in r²SCAN+U+rVV10 is usually too narrow, so it needn't be nearer the real one than the gap without.", "r²SCAN+U+rVV10 can choose the wrong magnetic order, or give one to a crystal that really has none."], "caution": "The crystal's structure or ground state is in some doubt; see the notes after the results.", "structure": {"cell": {"a": 9.863, "b": 11.608, "c": 14.484}, "sites": [["Cs", "4c", 0.0842, 0.25, 0.0469], ["Cs", "8d", 0.0784, 0.0129, 0.3267], ["Co", "4c", 0.1876, 0.25, 0.6051], ["I", "4c", 0.1396, 0.25, 0.7821], ["I", "4c", 0.3258, 0.25, 0.264], ["I", "4c", 0.4652, 0.25, 0.9921], ["I", "8d", 0.1913, 0.5578, 0.0629]], "relaxed_in": "r²SCAN+U+rVV10 (U = 2.3 eV on Co)", "starting_structure": "a measured one from the Crystallography Open Database"}, "ground_state": {"method": "r²SCAN+U+rVV10", "program": "dft", "energy_above_hull_meV_per_atom": 0, "magnetic_order": "antiferromagnetic"}, "notes_on_the_results": {"notes": ["The anisotropy is not settled, since the spins' response to spin–orbit coupling comes out unstable. An unstable response may be the method's fault, or the calculated collinear order may be no minimum.", "The remaining notes are on the crystal's structure and ground state.", "The ground state's band edges weren't searched for again with spin–orbit coupling, so its gap with that may be too wide."]}, "run_times": {"this_calculation": ["r²SCAN single point with force-theorem magnetic anisotropy, stopped by an error, 3 runs (36 atoms, 8 k-points, spin-polarised): 19 to 27 min each on 16 vCPUs, summing to 70 min."]}}